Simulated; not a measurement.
{"formula": "Li2PbZrF8", "space_group": "I-4", "property": "spin–orbit splittings at the band edges", "method": {"name": "r²SCAN with spin–orbit coupling", "program": "dft", "known_error": "In our tests on 11 semiconductors with no atom heavier than tellurium, r²SCAN's split-off energies were typically 5% under the measured ones (in Carrier and Wei, arXiv:cond-mat/0403409), while its gaps are usually too narrow, and its spin splittings have had only one test against measurement (Sakano et al., arXiv:1205.3005)."}, "notes": ["The bands, and so the gap, were made self-consistent with spin–orbit coupling, with no atom moved.", "Coordinates of k are in the reciprocal axes of the conventional cell.", "The remaining notes are on the crystal's structure and ground state.", "The gap of a halide in r²SCAN is typically 25 to 35% too narrow, by our tests.", "With spin–orbit coupling a gap in r²SCAN is usually too narrow, so it needn't be nearer the real one than the gap without."], "values": {"r²SCAN_gap_without_the_coupling_eV": 5.54, "r²SCAN_gap_with_the_coupling_eV": 5.38, "valence_top_at": "near k = (0.01, 0.02, 0.99)", "conduction_bottom_at": "near k = (0.36, 0.39, 0)", "valence_spin_splitting_meV": 1, "valence_spin_splitting_coefficient_α_eV_Å": "under 0.05", "conduction_spin_splitting_meV": 130}, "structure": {"cell": {"a": 5.179, "c": 11.165}, "sites": [["Li", "2a", 0, 0, 0], ["Li", "2c", 0, 0.5, 0.25], ["Pb", "2b", 0, 0, 0.5], ["Zr", "2d", 0, 0.5, 0.75], ["F", "8g", 0.1268, 0.2825, 0.9067], ["F", "8g", 0.1855, 0.7876, 0.311]], "relaxed_in": "r²SCAN", "starting_structure": "a calculated one, made by putting other elements into a structure from the Materials Project or the Crystallography Open Database and relaxing it with the learned potential PET-OMat"}, "ground_state": {"method": "r²SCAN", "program": "dft", "energy_above_hull_meV_per_atom": 11, "magnetic_order": "none"}, "notes_on_the_results": {"notes": ["Without the coupling, neither edge is a threefold level that lies clear of the other bands, so no split-off energy is given.", "Spins at the valence edge: the band's two branches lie within 1 meV of each other. Near the zone-boundary point k = (0, 0, 1) they have no splitting that is linear in k, or one with a coefficient under 0.05 eV Å. The fit gives about 0.016, which is too small to be resolved here.", "Spins at the conduction edge: the band's two branches lie 130 meV apart. The edge is a valley away from the k-points at which time reversal makes them meet, so it has no linear coefficient. Of such points the band comes nearest to the edge at the zone-boundary point k = (0.5, 0.5, 0), 32 meV higher, near which its branches part by 2αk, with α of 0.33 eV Å roughly along [3 1 0], 0.06 along [0 0 1], and next to nothing at right angles to both."]}, "run_times": {"this_property": ["r²SCAN+SOC single point with band energies (12 atoms, 75 k-points, with a search for the band edges over many further k-points): 24 s on 16 vCPUs (Intel Xeon)."]}}